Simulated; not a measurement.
{"formula": "Y2FeAl4Ge2", "space_group": "I4/mmm", "property": "surface energy and work function", "of": {"face": "(1 0 3)", "termination": "Y, with Al at 0.51 Å beneath it as cut"}, "method": {"name": "r²SCAN on a slab", "program": "dft", "known_error": "In our r²SCAN tests on four faces of Fe and Ni, work functions were 0.25 to 1.0 eV too low, and Fe's mean surface energy matched measurement; other magnets' are untested."}, "notes": ["The slab was started in the crystal's magnetic order, and no other was tried at the face.", "The surface stress is rough: in our test on one face of a metal, it went from 0.8 to 1.9 N/m with the mesh and the thickness.", "The moments are sizes, for each element's outermost atoms, however deep those lie. Each is within a sphere whose radius is about 0.4 of its atom's shortest bond, so a change in that bond at the face changes the value by that alone.", "The slab is bare and stoichiometric. A learned potential (PET-OMat) chose its cut and starting positions, from which r²SCAN relaxed it. A reconstruction may have been missed, and no other thickness was tried.", "The remaining notes are on the crystal's structure and ground state.", "r²SCAN can give a metal moments that are too large, or that the real one lacks, and can choose the wrong order."], "values": {"surface_energy_J_per_m2": 1.65, "work_function_eV": 3.18, "tensile_surface_stress_averaged_over_directions_N_per_m": 0.8, "outer_atoms_move_out_from_slab_middle_A": {"Y": -0.26}, "moment_within_spheres_of_topmost_atoms_μB": {"Fe": 1.71}, "their_moment_within_spheres_in_the_crystal_μB": {"Fe": 1.18}}, "structure": {"cell": {"a": 4.13, "c": 19.571}, "sites": [["Y", "4e", 0, 0, 0.1835], ["Fe", "2a", 0, 0, 0], ["Al", "8g", 0, 0.5, 0.0656], ["Ge", "4e", 0, 0, 0.3363]], "relaxed_in": "r²SCAN", "starting_structure": "a calculated one from the Materials Cloud three-dimensional crystals database, as copied in the data set Massive Atomic Diversity", "slab": {"atoms": 54, "thickness_A": 10.5, "surface_cell": {"a": 8.26, "b": 11.76, "gamma": 79.9}}}, "ground_state": {"method": "r²SCAN", "program": "dft", "energy_above_hull_meV_per_atom": 0, "magnetic_order": "antiferromagnetic"}, "notes_on_the_results": {"notes": ["The cut breaks 12.5 Y–Al (3.10 Å), 10.5 Al–Al (2.57 to 2.92 Å), 8.4 Y–Ge (2.95 Å), 4.2 Al–Ge (2.82 Å) and 4.2 Fe–Al (2.43 Å) bonds per nm², for the two new faces together."]}, "run_times": {"this_property": ["The learned potential PET-OMat, first guess at the structure, which DFT may not use (18 atoms): 9 s on 4 vCPUs (Intel Xeon).", "The learned potential PET-OMat, screening and relaxations of candidate slabs, 4 runs: from 43 s (at most 96 atoms, 1 face) to 2.8 min (at most 96 atoms, 12 faces) on 16 vCPUs (AMD EPYC), summing to 5.3 min.", "r²SCAN relaxation in a fixed cell, 4 runs (spin-polarised, cell with vacuum): from 59 s (36 atoms, 49 k-points, 5 steps) to 2.2 min (54 atoms, 20 k-points, 5 steps) on 16 vCPUs (AMD EPYC), summing to 6.1 min.", "r²SCAN single point, 6 runs (spin-polarised): from 59 s (18 atoms, 700 k-points) to 2.4 min (54 atoms, 42 k-points, cell with vacuum) on 16 vCPUs (AMD EPYC), summing to 9.8 min.", "Together these used 5.7 vCPU-hours.", "These runs were for 3 cuts of its faces together."]}}